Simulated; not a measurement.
{"material": "amorphous Si₄₁Al₃₈Ca₂₁ oxynitride with 50% N", "nominal_atomic_percent": {"Al": 16.67, "Ca": 9.21, "N": 28.07, "O": 28.07, "Si": 17.98}, "how_its_cells_were_made": "The learned potential PET-MAD-S 1.6 cooled 6 melts of about 102 atoms (starting temperature 3600 to 4200 K) at 80 to 93 K/ps, with its pressure corrected to DFT's, to 45% of their starting temperature, and then to 300 K in a few ps. VASP, in r²SCAN+rVV10 without spin, then relaxed each glass's atoms and volume at 0 K. Springs kept the hot anions from pairing. So fast a quench leaves more disorder than a real glass has, and the composition may really crystallise or unmix.", "cell": "Number 2 of 6. One cell's values scatter about the glass's.", "atoms_in_the_cell": {"Al": 17, "Ca": 10, "N": 29, "O": 28, "Si": 18}, "structure": {"method": "A learned potential's quench, last relaxed in r²SCAN+rVV10 by our DFT code.", "cubic_cell_side_angstrom": 10.629, "positions_angstrom": {"Al": [[4.66, 5.54, 6.73], [7.12, 8.6, 3.73], [9.68, 9.09, 3.49], [4.78, 8.1, 4.87], [8.98, 9.83, 6.05], [10.03, 4.42, 5.36], [5.84, 1.64, 8.49], [5.02, 7.95, 1.42], [10.22, 7.08, 9.83], [7.9, 0.74, 10.54], [4.13, 4.0, 9.5], [2.2, 5.5, 5.31], [4.36, 0.57, 4.56], [1.6, 3.99, 2.96], [7.76, 3.65, 3.05], [8.62, 8.58, 0.82], [7.42, 5.62, 5.21]], "Ca": [[9.87, 2.73, 1.17], [7.69, 4.5, 7.97], [2.46, 8.6, 10.62], [0.89, 4.85, 7.93], [1.01, 1.56, 5.15], [4.84, 5.62, 3.03], [1.65, 1.63, 9.55], [9.92, 6.29, 2.71], [3.09, 10.3, 7.25], [9.06, 1.66, 7.87]], "N": [[2.97, 4.51, 6.66], [8.88, 6.71, 0.39], [4.9, 9.81, 5.79], [8.71, 4.84, 4.14], [3.78, 1.62, 1.46], [1.56, 0.1, 0.86], [7.77, 4.17, 1.18], [5.28, 10.4, 8.64], [10.54, 7.55, 8.02], [6.6, 7.31, 5.0], [4.37, 2.27, 5.42], [5.15, 3.79, 0.39], [5.03, 7.95, 10.12], [7.26, 2.43, 9.44], [9.78, 8.35, 5.26], [6.14, 4.47, 6.08], [6.68, 1.51, 1.13], [0.91, 8.55, 3.13], [5.74, 6.97, 7.48], [8.12, 10.11, 4.18], [2.65, 0.3, 3.64], [3.33, 7.28, 1.74], [7.41, 9.58, 10.47], [8.41, 6.37, 6.7], [2.62, 3.76, 10.6], [10.41, 8.89, 10.25], [9.74, 0.98, 10.33], [7.46, 9.16, 6.98], [4.38, 2.71, 8.27]], "O": [[6.78, 1.05, 7.1], [1.66, 9.78, 8.74], [6.03, 3.78, 3.52], [4.24, 5.6, 8.81], [8.43, 8.0, 2.65], [4.97, 9.94, 0.87], [7.12, 2.13, 4.92], [3.05, 8.33, 4.27], [0.41, 5.93, 5.92], [8.8, 2.14, 3.11], [0.96, 3.86, 4.61], [3.32, 4.05, 2.58], [6.31, 6.55, 1.52], [0.58, 4.66, 1.65], [9.43, 1.04, 5.55], [5.45, 8.42, 3.11], [1.47, 9.97, 5.7], [1.81, 5.98, 3.61], [6.74, 5.74, 9.7], [0.17, 3.71, 9.81], [9.91, 10.21, 7.62], [1.09, 6.12, 10.09], [9.6, 9.93, 1.81], [5.48, 0.51, 3.27], [1.28, 2.27, 2.47], [2.14, 1.88, 7.1], [9.74, 3.7, 6.93], [3.94, 6.39, 5.27]], "Si": [[9.94, 7.18, 6.43], [2.28, 7.47, 2.98], [1.89, 9.52, 4.23], [7.1, 7.56, 6.66], [10.56, 10.37, 0.54], [5.78, 9.48, 10.01], [7.44, 5.8, 0.6], [6.68, 3.03, 0.36], [3.47, 2.86, 6.82], [2.29, 0.98, 2.1], [5.46, 6.68, 9.11], [0.14, 9.19, 8.53], [6.1, 10.16, 7.04], [1.17, 4.62, 0.1], [3.76, 3.29, 1.2], [5.83, 3.12, 5.06], [8.28, 1.16, 4.34], [5.28, 0.76, 1.71]]}}, "density": {"method": "The volume that VASP's r²SCAN+rVV10 gave after the learned potential's quench.", "known_error": "It was 4% from the measured density (root mean square) in 45 oxide glasses and dense films.", "g_per_cm3": 3.07}, "thermal_conductivity": {"method": "Calculated by the harmonic theory of Allen and Feldman, in r²SCAN+rVV10 without spin, by our plane-wave PAW DFT code. That relaxed the cell's atoms again at its volume, to 0.003 eV/Å, and found its force constants by perturbation theory, at 500 eV and Γ. They were interpolated to 4×4×4 wavevectors, with the long-ranged forces of the Born charges. A mode's diffusivity sums its couplings to the others by the heat flux, and we gave that sum's delta function a Gaussian's standard deviation of 1.5 meV, which is four spacings of the lower half of the modes. The modes have Bose–Einstein statistics, and the structure is frozen at every temperature. Anharmonicity, the long free paths of sound waves, any electrons' heat and a film's interfaces are left out.", "known_error": "It usually reads low, and it failed its check on films. For about 55 bulk oxide glasses at room temperature, it gave a median 0.8 of the measured value, and 0.65 to 1.1 for eight in ten. About a quarter of those were measured as diffusivities, which we multiplied by our own heat capacities. For 19 oxide and nitride films the median was 0.8 too, but that range was 0.5 to 1.6, and it predicted the changes between one laboratory's films no better than assuming none. In–Zn and In–Ga–Zn oxides read 0.45 to 0.75, and no oxide of Hf or Zr could be checked. Other temperatures are nearly unchecked, and the cold values can be much lower still, as Si₃N₄'s was at 100 K.", "at_300_k_w_per_m_k": 1.22, "along_x_y_and_z_at_300_k_w_per_m_k": [1.12, 1.33, 1.21], "by_temperature_w_per_m_k": {"100 K": 0.501, "150 K": 0.773, "200 K": 0.973, "250 K": 1.12, "300 K": 1.22, "400 K": 1.36, "500 K": 1.44, "600 K": 1.49}}, "dielectric_response": {"method": "Perturbation theory in r²SCAN+rVV10 by our DFT code, on a shifted 2×2×2 mesh, with the ions' part from the harmonic modes at Γ. One soft mode can dominate that part in a cell.", "known_error": "These weren't themselves checked against measurements. In 356 oxide cells both constants were a median 2% above those of a method in VASP, whose static constant erred by about 25% against measured oxides. That one was 1.6 to 1.8 times too high for five of nine films with much La or Zr, and only 0.4 to 0.6 of the four highest measured constants, those of Nb₂O₅, SrTa₂O₆, LaLuO₃ and a bismuth borate.", "electronic_dielectric_constant": 3.53, "static_dielectric_constant": 10.3, "mean_born_charges_e": {"Al": 2.7, "Ca": 2.44, "N": -2.35, "O": -2.04, "Si": 3.05}}, "run_times": ["r²SCAN+rVV10 relaxation, perturbation theory with a field and Allen–Feldman sums in our DFT code (102 atoms): 272 s on 16 vCPUs (AMD EPYC)."]}